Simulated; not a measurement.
{"property": "capture of carriers at a defect's level", "host": "Hf₀.₅Zr₀.₅O₂ in hafnia's polar orthorhombic form, with Hf and Zr in alternate (001) planes", "formula": "HfZrO4", "space_group": "Pc", "defect": "C on a site of O next to Ta on a site of Hf", "symbol": "C_O–Ta_Hf", "level": "(+1/0)", "lies_on": "site 2 of O's 4 kinds (2 Hf and 1 Zr at a mean 2.11 Å in the crystal)", "method": "Every value is calculated by DFT, and not measured, in our plane-wave PAW DFT code. Each is under its method's name: the screened hybrid HSE06; DD-r²SCAN, which is r²SCAN with a share of 1/ε∞ = 0.205 of unscreened exact exchange; the middle-range hybrid HISS; or plain r²SCAN, whose gap is too narrow. The cell has 144 sites, on r²SCAN's lattice, with one mean-value k-point and smooth cutoffs centred on 510 eV (HSE06 and HISS) and 540 eV (DD-r²SCAN and r²SCAN). Each charge's start came from a search of many sites, shapes and spins in r²SCAN and HSE06, on an earlier build. HSE06 relaxed those starts. To find two states that a downhill path joins, one charge's structure is then given the other charge and relaxed. Each method relaxed both states at those spins, and followed each along the line through the minima, with closed shells kept unpolarised. Lower electronic states were searched for at both minima's structures, and not at the other points. The points take a looser SCF tolerance than the default, which moved a test's energy by under 0.2 meV. Where the carrier leaves its orbital on the defect, the difference of the two curves is extended as a straight line. Levels have Kumagai and Oba's correction (Phys. Rev. B 89, 195205), and count from that method's own band edges. The ions beyond the cell are added, as a second vibration that a point charge displaces, to the relaxation energies, Huang–Rhys factors, light, barriers and cross-sections. Cross-sections follow Alkauskas, Yan and Van de Walle (Phys. Rev. B 90, 075202), on each method's anharmonic curves. All take HSE06's electron–phonon coupling with the bands within 26 meV of the edge, uncorrected for the cell's charge, and a point charge's Sommerfeld factor at HSE06's harmonic mean mass. That analysis is by our own code. There is no spin–orbit coupling, dispersion term, vibrational entropy or narrowing of the gap by vibrations.", "lab_check": {"result": "This kind missed most of the marks that were set before it was compared with measurements. Only its levels passed. The figures are HSE06's, mostly for Si, Ge and GaN, and no gate oxide or silicon nitride was checked.", "levels": "Passed in HSE06 and DD-r²SCAN, and missed in the other two. 55 of 57 were found, and missed by 0.13 eV on average (10% of the gap), and by up to 0.67. DD-r²SCAN's missed by 0.13, HISS's by 0.18 and r²SCAN's by 0.28. Differences within a host missed by 0.14 eV, which is 90% of their mean size, though those over 0.2 eV had the right sign in 93% of pairs. The only three in oxides (Ga₂O₃ and ZnO) were all about 0.4 eV too shallow (34 to 71% of their depth). HSE06's gaps of GaN and AlN are 8% too narrow, and the other hybrids' 5 to 16% too wide. Oxides' gaps may be further off.", "relaxation_energies": "Missed. 20 were too large by 0.17 eV on average (53% of the measured mean), as an offset and not a factor, and the other hybrids' were larger still. In GaN about 0.07 eV of that comes from how the measured ones are defined. Changes within a host were good to 28%, and those over 0.1 eV had the right sign in 96% of pairs. Ten phonon energies were 37% too low, largely as they leave out the ions beyond the cell.", "light": "Missed. All 16 energies were too low, by 0.45 eV on average (17%; DD-r²SCAN's missed by 12% and HISS's by 11%) and by up to 1.3 in ZnO, though changes over 0.2 eV within a host all had the right sign. Ten widths in GaN were within 11% on average, but their order was unreliable.", "cross_sections": "Missed badly. 30 of 44 got a value. The 16 that release under three times their relaxation energy were off by a median factor of 10, and by up to 10⁵. The other 14 were off by a median factor of about 6,000, and by up to 10¹⁰ or more, nearly all too low, as were all 7 at attractive centres.", "barriers": "Missed. The cross-sections' own had a value for only 11, which missed by 0.02 eV on average, or as much as their size. Of the 16 classical barriers on the curves, 8 were under 0.1 eV, and the rest were 0.12 to 2.3 eV. So a high barrier or a small cross-section here doesn't show that the real capture is slow."}, "known_error": "A random sample, of 69 levels of 25 defects, was repeated in HSE06 in a cell about twice as large, at one k-point. In gaps over 2 eV the levels moved by 0.3% of the gap on average, the relaxation energies by 1.5% of their mean and the barriers by 5% of theirs. In narrower gaps those were 1.3%, 7% and 27%, the last mostly in a few cases. Cross-sections typically moved under twofold, but at worst by over 10⁵ (in Ge). By the later, fuller set of those repeats, about one in nine distances between the minima, and one in seven Huang–Rhys factors, moved by 10% or more. Searching 26 crossings in all coordinates changed their barriers by about 20% of their mean, and lowered 5 by over 0.1 eV. In a small cell, VASP's HSE06 repeated 172 sums of the two relaxation energies to 0.3% of their mean in the wider gaps, and to 0.5% in the narrower. In one more it ended in another electronic state, and was 55% higher. A barrier that rests on an extended curve is rough. Searching 61 defects again, with three times the random moves, found a lower state at 7 of their 183 stable charges (4%).", "definitions": "Q is the mass-weighted distance along the straight line from the higher charge's minimum (x = 0) to the lower's (x = 1). A charge's relaxation energy is its energy at the other's structure above its own minimum. Its phonon energy is from the cell's curvature along Q about that minimum, and its Huang–Rhys factor counts the phonons in its relaxation. A barrier on the curves is the least classical energy at which the two states meet, with the carrier at its band's edge. Tunnelling or a crossing off the line can make a real activation energy far lower, and a repulsive centre's field adds to it. Marcus's is (released − λ)²/4λ, for the mean relaxation energy λ, where the two are within twofold. A capture is inverted if it releases more than the final charge's relaxation energy. Light's energies are vertical ones, between the level and that band's edge. They're given where they lie in the gap and both charges keep the carrier on the defect, and don't show that it glows. A width is at half height, for a Gaussian. It takes one vibration along the line for all those in the cell, and so is narrower than they would give wherever soft and stiff ones both take part. A cross-section is for direct capture by many phonons alone, into one final structure, and is the coefficient over √(3kT/m), with the density-of-states mass. It leaves out capture through excited or hydrogen-like states, other vibrations, Auger capture and light, so a real one can be far larger. The carrier is taken to be in its band, though many oxides trap holes by themselves. A host's atom between the sites, with an empty site beside it, has sometimes just swung aside by about 1 Å, with its bonds whole. A small v is a vacancy.", "notes_with_values_in_HSE06_unless_they_name_another_method": ["In this host HSE06 traps a hole with no defect, about 0.35 eV from its band's edge. So a defect binds one only by as much as its level is deeper than that.", "Some of these results are doubtful; see the notes after them."], "band_gap_eV": {"HSE06": 5.62, "DD-r²SCAN": 6.33, "HISS": 6.49, "r²SCAN": 4.47}, "level_above_valence_band_eV": {"HSE06": 2.96, "DD-r²SCAN": 3.14, "HISS": 3.47, "r²SCAN": 1.98}, "distance_between_the_minima_u½Å": {"HSE06": 5.64, "DD-r²SCAN": 5.55, "HISS": 5.57, "r²SCAN": 5.5}, "longest_move_of_an_atom_Å": {"HSE06": 0.61, "DD-r²SCAN": 0.6, "HISS": 0.64, "r²SCAN": 0.57}, "part_of_each_relaxation_energy_from_ions_beyond_the_cell_eV": 0.29, "states": [{"charge": 1, "net_spin_μB": 0, "structure_in_HSE06": "One C lies 0.52 Å from a 3-fold site of O, with 1 O at 1.56 Å, 1 Ta at 2.05 Å, 1 Hf at 2.23 Å and 2 Zr at 2.30 to 2.80 Å. One Ta lies on a 7-fold site of Hf, with 6 O at 1.99 to 2.20 Å and 1 C at 2.05 Å. Those two atoms are 2.05 Å apart. Of the host's other atoms, these have drawn apart: Hf–O from 2.14 to 2.87 Å.", "relaxation_energy_eV": {"HSE06": 1.6, "DD-r²SCAN": 1.54, "HISS": 1.62, "r²SCAN": 1.33}, "phonon_energy_meV": {"HSE06": 45, "DD-r²SCAN": 43, "HISS": 46, "r²SCAN": 40}, "Huang_Rhys_factor": {"HSE06": 32.0, "DD-r²SCAN": 33.0, "HISS": 32.0, "r²SCAN": 30.0}}, {"charge": 0, "net_spin_μB": 1, "structure_in_HSE06": "One C lies on a 3-fold site of O, with 1 Ta at 2.02 Å, 1 Hf at 2.15 Å, 1 Zr at 2.23 Å and 3 O at 2.57 to 2.79 Å. One Ta lies on a 7-fold site of Hf, with 6 O at 1.96 to 2.22 Å and 1 C at 2.02 Å. Those two atoms are 2.02 Å apart.", "relaxation_is_a_rough_one_from_an_extended_curve_in": "r²SCAN", "relaxation_energy_eV": {"HSE06": 2.53, "DD-r²SCAN": 2.75, "HISS": 2.71, "r²SCAN": 2.94}, "phonon_energy_meV": {"HSE06": 33, "DD-r²SCAN": 34, "HISS": 35, "r²SCAN": 32}, "Huang_Rhys_factor": {"HSE06": 72.0, "DD-r²SCAN": 77.0, "HISS": 73.0, "r²SCAN": 86.0}}], "electron_capture": {"reaction": "C_O–Ta_Hf(+1) + e⁻ → C_O–Ta_Hf(0)", "centre": "attractive", "energy_released_eV": {"HSE06": 2.66, "DD-r²SCAN": 3.19, "HISS": 3.02, "r²SCAN": 2.49}, "barrier_rests_on_an_extended_curve_in": "HSE06, DD-r²SCAN, HISS and r²SCAN", "barrier_on_the_curves_eV": {"HSE06": 0.05, "DD-r²SCAN": 0.0, "HISS": 0.05, "r²SCAN": 0.03}, "Marcus's_barrier_eV": {"HSE06": 0.04, "DD-r²SCAN": 0.13, "HISS": 0.08}, "emitted_light_eV": {"HSE06": 0.13, "DD-r²SCAN": 0.44, "HISS": 0.31}, "absorbed_light_that_frees_the_carrier_eV": {"HSE06": 4.25, "DD-r²SCAN": 4.72, "HISS": 4.64, "r²SCAN": 3.82}, "doubts_on_the_cross_section": "A value over 2.4e-14 cm² passes what s-wave scattering allows at 300 K, so it only shows that the capture is very fast.", "direct_multiphonon_cross_section_at_300_K_cm²": {"HSE06": 6e-14, "DD-r²SCAN": 3.2e-13, "HISS": 5.1e-14, "r²SCAN": 9.7e-14}, "its_range_among_the_hybrids_in_decades": 0.8, "in_HSE06": {"coupling_eV_per_u½Å": 0.022, "coupling_taken_at": "C_O–Ta_Hf(0)", "Sommerfeld_factor_at_300_K": 9.2, "coefficient_at_300_K_cm³_per_s": 5.2e-07, "cross_section_cm²": {"150 K": 7.8e-14, "450 K": 5.1e-14}, "its_activation_energy_near_300_K_eV": -0.01}}, "hole_capture": {"reaction": "C_O–Ta_Hf(0) + h⁺ → C_O–Ta_Hf(+1)", "centre": "neutral", "energy_released_eV": {"HSE06": 2.96, "DD-r²SCAN": 3.14, "HISS": 3.47, "r²SCAN": 1.98}, "barrier_on_the_curves_eV": {"HSE06": "not found, as the level stops moving", "DD-r²SCAN": "not found, as the level stops moving", "HISS": "not found, as the level stops moving"}, "Marcus's_barrier_eV": {"HSE06": 0.1, "DD-r²SCAN": 0.12, "HISS": 0.2}, "emitted_light_eV": {"HSE06": 1.37, "DD-r²SCAN": 1.61, "HISS": 1.86, "r²SCAN": 0.65}, "its_width_at_0_K_eV": {"HSE06": 0.41, "DD-r²SCAN": 0.42, "HISS": 0.42, "r²SCAN": 0.4}, "absorbed_light_that_frees_the_carrier_eV": {"HSE06": 5.49, "DD-r²SCAN": 5.89, "HISS": 6.19}, "doubts_on_the_cross_section": "In r²SCAN the curves cross close to the minimum at which the coupling was taken, where a coupling that is linear in the move vanishes, so the cross-section may be off tenfold or more, mostly by being too small.", "direct_multiphonon_cross_section_at_300_K_cm²": {"r²SCAN": 1.7e-18}, "in_HSE06": {"coupling_eV_per_u½Å": 0.014, "coupling_taken_at": "C_O–Ta_Hf(0)", "Sommerfeld_factor_at_300_K": 1.0}}, "agreement_between_methods": {"the_level_lies": {"in the gap's upper half": "HSE06 and HISS", "in the gap's lower half": "DD-r²SCAN and r²SCAN"}, "the_electron's_capture_is": {"inverted": "HSE06, DD-r²SCAN and HISS", "not inverted": "r²SCAN"}, "the_hole's_capture_is": {"inverted": "HSE06, DD-r²SCAN, HISS and r²SCAN"}, "range_of_λ_among_the_hybrids_as_percent_of_its_mean": 5}, "atoms_in_HSE06": {"orbital_that_takes_the_carrier": "By Löwdin's projections at x = 0.5 and one k-point, which can make like atoms differ, it has 46% on C1 (mostly p), 16% on O1 (mostly p), 8% on Zr1 (mostly d) and 6% on Hf1 (mostly d), and 2% on the half of the atoms that is furthest from the defect.", "bonds_and_near_distances_that_change_most_Å_from_+1_to_0": ["O1–C1 1.563 → 2.616", "Hf2–O1 2.867 → 2.206", "Zr2–C1 2.798 → 3.222", "O3–Ta1 2.028 → 2.177", "O5–Ta1 2.094 → 2.218", "Zr1–O9 2.436 → 2.330"], "columns": "atom | place at x = 0, in Å from the defect's middle | move to x = 1, in Å | moments at x = 0 and 1, in μB | Bader charges likewise", "nearest_atoms": ["C1 | 0.59 -0.74 -0.40 | 0.42 0.22 0.12 | 0.00 0.53 | -1.01 -1.44", "Ta1 | -0.59 0.74 0.40 | -0.03 -0.24 -0.05 | 0.00 0.08 | 2.90 2.88", "O1 | -0.93 -1.09 -0.38 | -0.60 -0.04 0.09 | 0.00 0.08 | -1.18 -1.32", "O2 | 0.40 1.93 -0.86 | -0.06 -0.04 -0.01 | 0.00 0.02 | -1.35 -1.36", "O3 | 0.60 1.84 1.60 | -0.05 -0.02 0.00 | 0.00 0.02 | -1.36 -1.38", "O4 | -2.02 1.49 1.67 | -0.02 -0.03 -0.03 | 0.00 0.00 | -1.36 -1.37", "O5 | -2.15 1.39 -0.85 | -0.06 0.05 -0.04 | 0.00 0.00 | -1.37 -1.38", "O6 | -0.21 -0.41 2.23 | -0.02 -0.05 -0.03 | 0.00 0.00 | -1.34 -1.34", "Hf1 | 1.97 -2.32 0.37 | 0.04 0.01 0.02 | 0.00 0.05 | 2.69 2.67", "Zr1 | 1.55 0.40 -2.16 | 0.06 0.04 -0.04 | 0.00 0.05 | 2.64 2.63", "O7 | 0.38 -3.36 -0.92 | 0.01 0.13 0.04 | 0.00 0.02 | -1.37 -1.39", "O8 | -0.12 -0.57 -3.04 | -0.01 0.03 0.09 | 0.00 0.02 | -1.35 -1.36", "Zr2 | -0.89 -2.26 -2.22 | -0.07 0.04 0.06 | 0.00 0.01 | 2.73 2.74", "Hf2 | -3.39 -2.31 0.45 | 0.08 0.08 -0.05 | 0.00 0.01 | 2.76 2.78", "O9 | 3.27 1.51 -3.48 | -0.02 -0.01 0.01 | 0.00 0.00 | -1.38 -1.39"]}, "curves_in_HSE06": {"columns": "x | Q in u½Å | the cell's energy in eV above its own minimum, of C_O–Ta_Hf(+1) | of C_O–Ta_Hf(0). Brackets mark a point that the curve leaves out, as one charge's electrons are changing their state there or before it, and a dash one that wasn't obtained.", "points": ["-0.40 | -2.24 | 2.689 | –", "-0.32 | -1.82 | 1.462 | (3.706)", "-0.23 | -1.32 | 0.619 | (2.888)", "-0.19 | -1.08 | 0.371 | (2.645)", "0.00 | 0.00 | 0.000 | (2.240)", "0.17 | 0.94 | 0.127 | (2.100)", "0.33 | 1.88 | 0.365 | 1.490", "0.50 | 2.82 | 0.606 | 0.872", "0.67 | 3.76 | 0.824 | 0.401", "0.83 | 4.70 | 1.042 | 0.105", "1.00 | 5.64 | 1.309 | 0.000", "1.20 | 6.74 | 1.775 | 0.163", "1.37 | 7.72 | 2.426 | 0.632", "1.53 | 8.64 | 3.356 | 1.439", "1.69 | 9.52 | 4.650 | 2.648"]}, "host_crystal": {"primitive_cell_Å": ["0.0000 5.0511 0.0000", "-0.0077 0.0000 5.0781", "5.2654 0.0000 -0.0080"], "supercell_matrix": [[-2, 1, -1], [1, -2, -1], [-1, -2, 1]], "nearest_image_Å": 12.5, "means_over_directions_in_r²SCAN": {"optical_permittivity": 4.88, "static_permittivity": 23.6, "mean_longitudinal_optical_phonon_meV": 83}, "masses_of_one_band_and_valley_in_HSE06": {"electron": {"density_of_states": 1.8, "harmonic_mean": 1.8}, "hole": {"density_of_states": 2.5, "harmonic_mean": 1.7}}}, "notes_on_the_results": {"notes_with_values_in_HSE06_unless_they_name_another_method": ["C_O–Ta_Hf(+1) is never the lowest charge (a negative U), by at least 0.30 eV: +3 and -1 are equal at 2.86 eV from the valence band's edge, though their lowest states and its own aren't all on one kind of site.", "At the other charge's structure C_O–Ta_Hf(+1) has a lower electronic state than the one whose values are given: by 0.10 eV in HSE06 (net spin 0 μB), 0.22 eV in DD-r²SCAN (net spin 0 μB), 0.15 eV in HISS (net spin 0 μB) and 0.16 eV in r²SCAN (net spin 0 μB).", "This C_O–Ta_Hf(0) lies 0.21 eV above the lowest that was found at that charge, and so is metastable. The level between the two charges' lowest states is at 2.75 eV from the valence band's edge.", "C_O–Ta_Hf(0) is never the lowest charge (a negative U), by at least 0.19 eV: +3 and -1 are equal at 2.86 eV from the valence band's edge, though their lowest states and its own aren't all on one kind of site.", "In HSE06, DD-r²SCAN and HISS the level stops moving along the line before it reaches the valence band. An excited state, which an extended curve may follow, or other motions could still take it there, so this doesn't show that holes are captured slowly.", "In HSE06, DD-r²SCAN and HISS the carrier changes its orbital on the defect between the minima. The curves keep to one orbital, so barriers beyond that change are less sure.", "In HSE06, DD-r²SCAN and HISS an atom moves by over 0.6 Å, so one straight vibration describes the change only roughly."]}, "run_times": ["HSE06 relaxation and search for lower electronic states in our DFT code, 4 runs (144 atoms): 29 to 185 s each on one H100.", "HSE06 in our DFT code: both charges' relaxations, the points of both curves, and the searches for lower electronic states (144 atoms): 345 s on one H100.", "HSE06 relaxation of the perfect supercell, and band edges in the primitive cell, in our DFT code (144 atoms): 24 s on one H200.", "HSE06 electron–phonon couplings with the band edges in our DFT code (144 atoms): 149 s on one H100.", "DD-r²SCAN in our DFT code: both charges' relaxations, the points of both curves, and the searches for lower electronic states (144 atoms): 340 s on one H100.", "DD-r²SCAN relaxation of the perfect supercell, and band edges in the primitive cell, in our DFT code (144 atoms): 24 s on one H200.", "HISS in our DFT code: both charges' relaxations, the points of both curves, and the searches for lower electronic states (144 atoms): 406 s on one H100.", "HISS relaxation of the perfect supercell, and band edges in the primitive cell, in our DFT code (144 atoms): 34 s on one H200.", "r²SCAN in our DFT code: both charges' relaxations, the points of both curves, and the searches for lower electronic states (144 atoms): 1,415 s on 32 vCPUs (Intel Xeon 6975P-C).", "r²SCAN relaxation of the perfect supercell, and band edges in the primitive cell, in our DFT code (144 atoms): 17 s on 32 vCPUs (AMD EPYC)."]}